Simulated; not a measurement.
{"formula": "MgNb4Se8", "space_group": "C2/m", "property": "Bader charges", "method": {"name": "r²SCAN, with Bader's analysis of the density", "program": "our DFT code", "known_error": "In our tests on over 100 crystals, our DFT code's and VASP's mean charges of an element differed by 0.01 e in the median, and by about 0.3 e at most, in perchlorates, where our DFT code's match a calculation with all the electrons."}, "notes": ["Sites are numbered by element in the order of the structure's list, and are given only where an element's atoms differ by 0.05 e or more.", "A Bader charge is not an oxidation state: in a salt it's usually smaller, and in an alloy it also counts how the atoms share the space.", "Our own script averages the atoms' charges, and gives any maximum of the density on a bond between two like atoms of a non-metal or metalloid to those atoms.", "Electrons between the atoms, as in an electride, count as an atom's unless the density has a maximum there.", "The remaining notes are on the crystal's structure and ground state.", "r²SCAN can give a metal moments that are too large, or that the real one lacks, and can choose the wrong order."], "caution": "The crystal's structure or ground state is in some doubt; see the notes after the results.", "structure": {"cell": {"a": 12.346, "b": 7.238, "c": 8.698, "beta": 131.65}, "sites": [["Mg", "2a", 0, 0, 0], ["Nb", "4h", 0, 0.2988, 0.5], ["Nb", "4i", 0.2798, 0, 0.5087], ["Se", "4i", 0.011, 0, 0.7053], ["Se", "4i", 0.4461, 0, 0.2111], ["Se", "8j", 0.2174, 0.2538, 0.2535]], "relaxed_in": "r²SCAN", "starting_structure": "a calculated one from the Alexandria database"}, "values": {"mean_charges_e": {"Mg": 1.68, "Nb": 1.49, "Se": -0.95}, "charges_of_unlike_sites_e": {"Nb1": 1.41, "Nb2": 1.56, "Se1": -1.05, "Se2": -0.79, "Se3": -0.98}, "mean_basin_volumes_Å3": {"Mg": 6.2, "Nb": 13.9, "Se": 28.6}}, "ground_state": {"method": "r²SCAN", "program": "our DFT code", "energy_above_hull_meV_per_atom": 58, "magnetic_order": "antiferromagnetic"}, "notes_on_the_results": {"notes": ["The remaining notes are on the crystal's structure and ground state.", "The ground state's bands, in r²SCAN, touch or overlap only slightly, and that functional can close a real gap."]}, "run_times": {"this_property": ["Our DFT code, r²SCAN single point with Bader charges (26 atoms, 180 k-points, spin-polarised): 3.3 min on 16 vCPUs (Intel Xeon)."]}}